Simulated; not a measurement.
{"formula": "NaTl3VCl6", "space_group": "R-3m", "property": "magnetic ground state among collinear orders", "method": {"name": "r²SCAN+U+rVV10 (U = 1 eV on V)", "program": "dft", "known_error": "On oxides and halides with a U in our tests, it told rightly whether a magnet has a net moment or is an antiferromagnet in 158 of 184, missed measured ordered moments by 0.3 μB on average, and gave an order to 10 of 11 that really have none. Its competing phases and elements may have used any of our builds. Put on one zero, their energies agreed within 0.13 meV per atom in nine of ten, but about one magnetic run in fifty ended in another state."}, "notes": ["The moments are spins alone, and a site's is that within a sphere whose radius is about 0.4 of its atom's shortest bond.", "The values with spin–orbit coupling rest on a further run, with no atom moved and the spins started along c. All the others leave it out.", "In our tests on five chlorides and bromides, the gap in r²SCAN with a U was up to 1.5 eV too narrow.", "With spin–orbit coupling a gap in r²SCAN+U+rVV10 is usually too narrow, so it needn't be nearer the real one than the gap without."], "caution": "Some of these results are doubtful; see the notes after them.", "values": {"magnetic_order": "antiferromagnetic", "kind_of_order_is_decided_in_this_method": true, "net_moment_μB_per_formula_unit": 0.0, "site_moments_μB": {"V": [2.49, -2.49]}, "with_spin_orbit": {"sizes_of_spin_moments_μB": {"V": 2.49}}, "without_it_on_the_same_k_points": {"sizes_of_spin_moments_μB": {"V": 2.49}}, "list_of_orders": [{"order": "the ground state's order (spins opposed in all of the V–V pairs at 6.72 Å and all at 7.73 Å)", "energy_meV_per_magnetic_atom": -0.6}, {"order": "spins opposed in all of the V–V pairs at 6.72 Å and 1/3 at 7.73 Å", "energy_meV_per_magnetic_atom": -0.6}, {"order": "spins opposed in none of the V–V pairs at 6.72 Å and 2/3 at 7.73 Å", "energy_meV_per_magnetic_atom": -0.4}, {"order": "parallel spins", "energy_meV_per_magnetic_atom": 0}]}, "structure": {"cell": {"a": 12.818, "c": 6.722}, "sites": [["Na", "3a", 0, 0, 0], ["Tl", "9e", 0.5, 0, 0], ["V", "3b", 0, 0, 0.5], ["Cl", "18h", 0.091, 0.909, 0.7241]], "relaxed_in": "r²SCAN+U+rVV10 (U = 1 eV on V)", "starting_structure": "a calculated one, made by putting other elements into a structure from the Materials Project or the Crystallography Open Database and relaxing it with the learned potential PET-OMat"}, "ground_state": {"method": "r²SCAN+U+rVV10", "program": "dft", "energy_above_hull_meV_per_atom": 68}, "notes_on_the_results": {"notes": ["By their coarse meshes of k-points, the list's energies can be several meV off.", "The lowest orders that were compared lie within 1 meV per magnetic atom of each other, so in this method the crystal would order only below about 10 K, if at all, unless other pairs of spins couple more strongly.", "Spins are opposed in all of the V–V pairs at 6.72 Å and in all at 7.73 Å. The spins form alternating (001) layers, 2.2 Å apart. With its spins parallel, the net moment is 3.00 μB per formula unit, which counts the spin outside the spheres too.", "This is the lowest state found from five collinear starts. The list's distances and energies, per V, are from rougher runs with fewer k-points, on the structure relaxed from parallel spins. With the full k-points, and relaxed only where that promised a gain, this state lies 0.6 meV per V below parallel spins. Relaxing this order promised next to no gain, so its structure is the one to which the parallel start relaxed. The list leaves out the state without moments, which lies at +3144."]}}